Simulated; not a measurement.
{"formula": "Y3Cu3Sb4", "space_group": "I-43d", "property": "point defect", "of": {"defect": "Cu on Y's site"}, "method": {"name": "HSE06 supercell at one k-point, with the atoms held where r²SCAN left them after a search in PBEsol, and corrected for its size", "program": "VASP 6.6.1, with our DFT code for the band gap and the permittivities, and pydefect 0.10.1 for the correction"}, "notes": ["Charges from 0 to −4 were calculated, in a supercell of 60 atoms whose images lie 9.6 Å apart. There, at one mean-value k-point, away from Γ, VASP relaxed 17 defect structures with PBEsol, and then, with r²SCAN, the best at each charge that the defect held. A relaxation stops, often at its first step in the second functional, once it is predicted to gain under 4 meV more in the first or 8 meV in the second, and that gain is counted. One that runs out of steps may have up to 50 meV left. The size correction (after Kumagai and Oba) uses a static permittivity of 28, from our DFT code's perturbation theory with r²SCAN. That functional gives this crystal a direct gap of only 0.48 eV, so the permittivity is a rough one, from a coarse k-mesh that avoids the points of high symmetry.", "Only the nearest neighbours are listed, so longer bonds may be left out.", "A shallow level's depth isn't the hybrid's own, since the model takes its mass and permittivity from the study in r²SCAN."], "caution": "Some of these results are doubtful; see the notes after them.", "structure": {"cell": {"a": 9.569}, "sites": [["Y", "12a", 0.375, 0, 0.25], ["Cu", "12b", 0.875, 0, 0.25], ["Sb", "16c", 0.0782, 0.0782, 0.0782]], "relaxed_in": "r²SCAN", "starting_structure": "a calculated one from the Materials Project"}, "values": {"host_band_gap_eV": 0.63, "stable_charges": [0, -1, -2], "further_charges_may_be_stable": true, "transition_levels": [{"charges": "0/-1", "above_valence_band_eV": 0.01, "below_conduction_band_eV": 0.61, "kind": "shallow acceptor"}, {"charges": "-1/-2", "above_valence_band_eV": 0.05, "below_conduction_band_eV": 0.57, "kind": "shallow acceptor"}]}, "ground_state": {"method": "r²SCAN", "program": "our DFT code", "energy_above_hull_meV_per_atom": 8, "magnetic_order": "none"}, "notes_on_the_results": {"notes": ["VASP then ran HSE06 on two of the defect's structures and on the perfect cell, with the atoms held. Those are the states that were stable in r²SCAN or might become so, with any other spin that lay lowest in PBEsol but that neither of the two could hold, and the hybrid hasn't tested any other charge. The valence-band top is the perfect cell's highest level, moved by r²SCAN's step from its k-point to the true top, and the gap of 0.6 eV is HSE06's by our DFT code. These values leave out spin–orbit coupling, which narrows the ground state's gap by 0.09 eV.", "As the Fermi level rises through the gap, the defect's charge goes from 0 to −1, then −2. (0/−1) is shallow: no deeper state of its hole was found, and a hydrogen-like model with a calculated band mass of 0.74 free-electron masses binds it by roughly 0.013 eV. (−1/−2) is shallow: no deeper state of its hole was found, and a hydrogen-like model with a calculated band mass of 0.74 free-electron masses binds it by roughly 0.053 eV. No positive state was found to be stable in the gap.", "Counting from the valence-band top, the study from r²SCAN's energies, in the same gap, has (0/−1) shallow, about 0.013 eV from the valence-band top by a hydrogen-like model; (−1/−2) shallow, about 0.053 eV from the valence-band top by a hydrogen-like model.", "At a charge of −2, it has 4 Sb at 2.47 to 3.36 Å and 3 Cu at 2.54 to 3.01 Å, where Y had 4 Cu at 2.93 Å and 8 Sb at 3.26 to 3.37 Å (of which 1 Cu is now 4.41 Å away and 4 Sb are now 4.05 to 4.77 Å away), and lies 1.6 Å off the site.", "In HSE06 some of the charge is in a band at a charge of −1, so that state is left out.", "Where Cu has a partly filled d or f shell, its levels are less sure, since its structures and spins come from semilocal functionals, and a hybrid too can misplace such a shell. No run was made at a positive charge, since the search stops where PBEsol shows no level of the defect's own for more holes, so such a state isn't ruled out.", "These further numbers aren't settled. A state at a charge of −1 isn't counted, since some of the charge is in a band. If it is counted, then by HSE06's own states, at −1 and −2, (−1/−2) lies 0.18 eV above the valence-band top. The energy of so spread a hole depends on the cell. At its one k-point, the perfect crystal's highest filled level lies 0.15 eV below the valence-band top, and the hole gains up to 0.10 eV by exchange with itself.", "The remaining notes are on the crystal's structure and ground state.", "In r²SCAN, a gap as narrow as this crystal's is often half the real one, or less."], "on_the_method": {"known_error": "This sort of defect wasn't checked systematically, but donors' levels deeper than 0.1 eV were 0.3 eV from measured ones on average, and anion vacancies' 0.5 eV."}}, "run_times": {"this_property": ["Our DFT code, r²SCAN single point (20 atoms, 3×3×3 k-mesh): 8 s on 4 vCPUs (Intel Xeon 6975P-C).", "Our DFT code, HSE06 single point with band energies (20 atoms, 32 k-points, bands at 1 k-point): 2.5 min on 16 vCPUs (AMD EPYC).", "Our DFT code, r²SCAN single point with band energies (20 atoms, 4×4×4 k-mesh, bands at 4 k-points): 22 s on 4 vCPUs (AMD EPYC).", "Our DFT code, r²SCAN DFPT permittivity and Born charges with their ground state (20 atoms, 3×3×3 k-mesh): 4.9 min on 16 vCPUs (AMD EPYC).", "Our DFT code, r²SCAN DFPT Γ-point phonons with their ground state (20 atoms, 3×3×3 k-mesh): 21 min on 16 vCPUs (AMD EPYC).", "pydefect, finite-size charge corrections, 17 runs: 2 to 3 s each on 4 vCPUs, summing to 37 s.", "Its runs, timed or not, include those on the perfect crystal, and the semilocal search for the defect's structures."]}}